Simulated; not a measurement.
{"formula": "ScVRu2", "space_group": "P4/mmm", "property": "Mössbauer parameters", "of": {"nucleus": "99Ru"}, "method": {"name": "r²SCAN", "program": "dft", "known_error": "In our tests its isomer shifts missed 11 measured ones by 0.06 mm/s on average, of a range of 1.9."}, "notes": ["The parameters are for atoms at rest. Velocities are for the γ ray of 89.4 keV. The coupling is eQVzz, for the excited level's tabulated quadrupole moment Q of +231 mb (Stone, IAEA, INDC(NDS)-0833, 2021).", "The isomer shift is against Ru metal, from the density at the nucleus by a straight line that is fitted to the measured shifts of 11 sites. Four of those are complex ions, which we calculated in salts of our own choice. We haven't compared this nucleus's calculated couplings with measured ones."], "structure": {"cell": {"a": 4.364, "c": 3.077}, "sites": [["Sc", "1a", 0, 0, 0], ["V", "1c", 0.5, 0.5, 0], ["Ru", "2e", 0, 0.5, 0.5]], "relaxed_in": "r²SCAN", "starting_structure": "a calculated one from the Alexandria database"}, "values": {"sites": {"Ru": {"isomer_shift_mm_per_s": -0.01, "quadrupole_coupling_mm_per_s": 0.21, "Vzz_1e21_V_per_m2": 2.68, "asymmetry": 0.53, "Vzz_axis": "at right angles to c"}}}, "ground_state": {"method": "r²SCAN", "program": "dft", "energy_above_hull_meV_per_atom": 47, "magnetic_order": "none"}, "notes_on_the_results": {"notes": ["By Löwdin's projections, Ru's d orbitals hold 7.43 electrons, and dxy + dx²−y² − (dxz + dyz)/2 − dz² is −0.16, with z along the axis of Vzz. These counts move charge from anions to cations, so they compare only between sites with like neighbours, and to about 0.03 electron. A positive imbalance makes Vzz more positive, but uneven p orbitals, which aren't counted, often outweigh it.", "The remaining notes are on the crystal's structure and ground state.", "The crystal lies 47 meV per atom above another structure of this formula, one from OQMD in space group P4/mmm too but with its atoms arranged differently."]}, "run_times": {"this_property": ["r²SCAN single point with electric field gradients (4 atoms, 16,848 k-points): 14 s on 16 vCPUs (Intel Xeon).", "r²SCAN single point with electric field gradients (4 atoms, 6,422 k-points): 23 s on 4 vCPUs (Intel Xeon).", "r²SCAN single point (4 atoms, 3,564 k-points): 19 s on 4 vCPUs (Intel Xeon).", "Together these used 6.5 vCPU-minutes."]}}